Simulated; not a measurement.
{"formula": "Bi2MgCrO6", "space_group": "P-1", "property": "phonon spectrum", "method": {"name": "harmonic phonons by finite displacements in r²SCAN+U", "program": "Our DFT code for the forces and phonopy 4.13 for the dynamical matrices, with our own scripts for the force constants, their interpolation and the sums", "known_error": "In our tests of r²SCAN, 11 of 136 crystals with a measured structure had an imaginary mode, and in 7 crystals whose lowest mode was at 20i to 73i cm⁻¹, VASP's lay within 9 cm⁻¹ of it. Those tests had phonopy's usual interpolation, and not this one, which hasn't been tested against measurement. It's least sure for the softest sound waves, which it can make too stiff or too soft, above all in layers, chains or molecules."}, "notes": ["The force constants are from frozen waves at 8 distinct wavevectors, on a superlattice that is at least 10 Å across.", "The electrons are smeared by 0.15 eV, which weakens any anomaly that comes from the Fermi surface.", "The zone's boundary is listed only where a wave doubles the cell.", "r²SCAN can invent an imaginary mode in a magnetic metal: in our test it gave a stable ferromagnet (hcp Co) a large one, in two programs.", "The k-points can move a metal's low modes far: in our tests a denser mesh raised one by half in one metal, and made a large imaginary one real in another.", "A negative frequency is an imaginary one.", "Wavevectors q are in the reciprocal axes of the conventional cell.", "The vibrations are calculated without spin–orbit coupling, which can shift them with such heavy atoms.", "The remaining notes are on the crystal's structure and ground state.", "r²SCAN+U can choose the wrong magnetic order, or give one to a crystal that really has none.", "With a U, an order of the d orbitals can distort a crystal far more than it really does."], "caution": "Some of these results are doubtful; see the notes after them.", "structure": {"cell": {"a": 5.43, "b": 5.458, "c": 5.502, "alpha": 60.74, "beta": 89.56, "gamma": 60.27}, "sites": [["Bi", "2i", 0.2213, 0.5222, 0.7178], ["Mg", "1a", 0, 0, 0], ["Cr", "1f", 0.5, 0, 0.5], ["O", "2i", 0.199, 0.4909, 0.3122], ["O", "2i", 0.1994, 0.9964, 0.3195], ["O", "2i", 0.352, 0.9278, 0.819]], "relaxed_in": "r²SCAN+U (U = 1 eV on Cr)", "starting_structure": "a calculated one from the Alexandria database"}, "values": {"has_imaginary_modes": true, "most_imaginary_frequency_cm-1": -80, "most_imaginary_at": "q = (0, 0, 1/2)", "highest_frequency_cm-1": 663, "optical_frequencies_at_gamma_cm-1": [-79, 55, 102, 108, 124, 164, 207, 219, 240, 291, 306, 312, 329, 334, 356, 378, 379, 384, 408, 410, 421, 479, 506, 521, 526, 579, 662], "frequencies_at_zone_boundary_cm-1": {"q = (0, 0, 1/2)": [-80, 41, 58, 67, 79, 86, 91, 199, 200, 209, 229, 232, 254, 293, 300, 315, 322, 351, 368, 369, 382, 393, 462, 475, 491, 515, 538, 544, 612, 646], "q = (1/2, 0, 0)": [-79, -10, 60, 77, 87, 94, 95, 154, 163, 223, 254, 258, 261, 287, 310, 337, 352, 359, 373, 378, 384, 403, 451, 473, 488, 506, 522, 549, 609, 644], "q = (1/2, 0, 1/2)": [-74, -54, -20, 63, 72, 98, 115, 151, 180, 196, 232, 239, 272, 295, 316, 339, 353, 361, 381, 383, 406, 432, 442, 456, 506, 520, 552, 555, 604, 629], "q = (1/2, 1/2, 1/2)": [-71, 34, 57, 83, 84, 121, 142, 143, 191, 218, 241, 253, 263, 276, 313, 332, 337, 351, 366, 374, 411, 431, 460, 484, 506, 530, 541, 554, 578, 614], "q = (0, 1/2, 1/2)": [-37, -21, 66, 70, 70, 103, 129, 147, 193, 215, 244, 286, 288, 304, 317, 320, 326, 339, 359, 374, 394, 409, 446, 449, 492, 500, 515, 533, 584, 648], "q = (1/2, 1/2, 0)": [30, 54, 57, 61, 77, 103, 136, 152, 196, 241, 243, 288, 289, 301, 302, 333, 338, 356, 362, 391, 399, 400, 449, 454, 476, 511, 522, 566, 593, 646], "q = (0, 1/2, 0)": [43, 52, 76, 84, 86, 119, 135, 167, 175, 223, 240, 256, 277, 277, 279, 320, 323, 339, 363, 363, 390, 426, 457, 488, 503, 533, 542, 563, 574, 612]}, "dispersion_cm-1": {"(ζ, 0, 0)": {"ζ = 0": [-79, 0, 0, 0, 55, 102, 108, 124, 164, 207, 219, 240, 291, 306, 312, 329, 334, 356, 378, 379, 384, 408, 410, 421, 479, 506, 521, 526, 579, 662], "ζ = 1/4*": [-61, 26, 46, 57, 80, 95, 103, 147, 168, 204, 216, 261, 280, 288, 327, 336, 343, 364, 373, 374, 389, 402, 420, 467, 476, 501, 523, 540, 583, 657], "ζ = 1/2": [-79, -10, 60, 77, 87, 94, 95, 154, 163, 223, 254, 258, 261, 287, 310, 337, 352, 359, 373, 378, 384, 403, 451, 473, 488, 506, 522, 549, 609, 644]}, "(0, ζ, 0)": {"ζ = 0": [-79, 0, 0, 0, 55, 102, 108, 124, 164, 207, 219, 240, 291, 306, 312, 329, 334, 356, 378, 379, 384, 408, 410, 421, 479, 506, 521, 526, 579, 662], "ζ = 1/4*": [35, 51, 54, 83, 89, 94, 117, 160, 178, 204, 231, 258, 269, 284, 294, 328, 340, 353, 363, 368, 388, 415, 443, 462, 482, 508, 528, 538, 587, 643], "ζ = 1/2": [43, 52, 76, 84, 86, 119, 135, 167, 175, 223, 240, 256, 277, 277, 279, 320, 323, 339, 363, 363, 390, 426, 457, 488, 503, 533, 542, 563, 574, 612]}, "(0, 0, ζ)": {"ζ = 0": [-79, 0, 0, 0, 55, 102, 108, 124, 164, 207, 219, 240, 291, 306, 312, 329, 334, 356, 378, 379, 384, 408, 410, 421, 479, 506, 521, 526, 579, 662], "ζ = 1/4*": [-69, 34, 45, 59, 70, 97, 100, 165, 185, 194, 218, 255, 264, 298, 314, 325, 338, 348, 369, 378, 379, 397, 422, 474, 492, 506, 523, 530, 593, 655], "ζ = 1/2": [-80, 41, 58, 67, 79, 86, 91, 199, 200, 209, 229, 232, 254, 293, 300, 315, 322, 351, 368, 369, 382, 393, 462, 475, 491, 515, 538, 544, 612, 646]}}, "density_of_states": {"bin_width_cm-1": 40, "percent_of_modes": [2, 8, 8, 3, 6, 6, 7, 7, 10, 9, 5, 5, 6, 6, 4, 2, 2], "percent_imaginary": 2.9}, "mean_frequency_cm-1": null, "zero_point_energy_meV_per_atom": null, "vibrational_entropy_J_per_K_mol_atoms": null, "isochoric_heat_capacity_J_per_K_mol_atoms": null}, "ground_state": {"method": "r²SCAN+U", "program": "our DFT code", "energy_above_hull_meV_per_atom": 89, "magnetic_order": "ferromagnetic", "kind_of_order_is_decided_in_this_method": false}, "notes_on_the_results": {"notes": ["For the interpolation, each force constant is shared among its pair's periodic images, with weights that fall as the seventh power of their distance, and the shares are then adjusted to meet Born and Huang's conditions of rotational invariance and zero stress. That leaves the modes at the superlattice's own wavevectors as they were calculated.", "The imaginary modes weren't calculated again with more k-points, although too few can make one where the bands are steep.", "There are imaginary modes at 6 of the 8 wavevectors that were calculated. The lowest calculated mode is 80i cm⁻¹ at q = (0, 0, 1/2). It has 55% of its kinetic energy on Bi and 39% on O, and moves the atoms mostly along b. O moves furthest. So the crystal, as calculated, would distort at 0 K, unless zero-point motion prevents it. Heat can make such a structure stable, which harmonic phonons can't show.", "The sums over the modes don't count as values, since they need every mode to be real. With every imaginary mode, which is 2.9% of all, taken as a real one of the same size, the sums over the zone give a mean frequency of 308 cm⁻¹, a zero-point energy of 57.2 meV per atom, and at 298 K an entropy of 24.0 and a heat capacity of 20.2 J/(K·mol of atoms).", "It's calculated as a metal, without LO–TO splitting, so if the real crystal has a gap, the top of each band of modes may be too low.", "The forces are those of its calculated ferromagnetic order at 0 K.", "Its d or f orbitals are ordered, and how its modes split depends on which of their states the search found.", "The dispersion's lines are in the reciprocal axes of the conventional cell, and run from Γ up to the wave that doubles the primitive cell. A point with * is interpolated, which is least sure for the lowest branches, and can make a real mode imaginary, or an imaginary one real.", "The remaining notes are on the crystal's structure and ground state.", "The crystal's relaxation began in space group C2/m with 10 atoms in the primitive cell, and didn't keep that symmetry.", "The magnetic order is undecided, since the lowest states are too close to rank with confidence.", "The crystal comes out as a metal with its U, which suits insulators: a U favours moments, and an order of charges or orbitals that would open a gap can be missed.", "Spin–orbit coupling takes the ground state's density of states at the Fermi level from 0.07 to 0.09 per eV per atom."]}, "run_times": {"this_property": ["Our DFT code, r²SCAN+U single point, 151 runs (spin-polarised): from 42 s (20 atoms, 256 k-points) to 9.2 min (40 atoms, 128 k-points) on 16 vCPUs, summing to 7.6 h.", "phonopy, phonon spectrum and thermal properties from given force constants (10 atoms): 2 s on 4 vCPUs (AMD EPYC).", "phonopy, phonon spectrum and thermal properties from given force constants (10 atoms): 5 s on 1 vCPU (Intel Xeon).", "phonopy, phonon density of states from given force constants (10 atoms): 2 s on 1 vCPU (Intel Xeon).", "phonopy, phonon dispersion from given force constants (10 atoms): 1 s on 1 vCPU (Intel Xeon).", "Together these used 122 vCPU-hours."]}}